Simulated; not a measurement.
{"formula": "MgZnTeSe", "space_group": "R3m", "property": "point defect", "of": {"defect": "Mg on Zn's site"}, "method": {"name": "r²SCAN+rVV10 supercell at one k-point, searched from several starting structures in PBEsol, corrected for its size, and set against HSE06's band edges", "program": "VASP 6.6.1, with our DFT code for the band edges and the permittivity, and pydefect 0.10.1 for the correction"}, "notes": ["Charges from +2 to −2 were calculated, in a supercell of 48 atoms whose images lie 11.3 Å apart. There, at one mean-value k-point, away from Γ, VASP relaxed 15 defect structures with PBEsol, and then, with r²SCAN+rVV10, the best at each charge that the defect held. A relaxation stops, often at its first step in the second functional, once it is predicted to gain under 4 meV more in the first or 8 meV in the second, and that gain is counted. One that runs out of steps may have up to 50 meV left. The size correction (after Kumagai and Oba) uses a static permittivity of 8.4.", "An electron that might trap itself beside it wasn't sought. Only the nearest neighbours are listed, so longer bonds may be left out. HSE06 often makes so wide a gap too narrow, by a few tenths of an eV or, in the widest, by over 2 eV, so levels may lie further from one edge or both than is given, and one just inside the true gap may be missed. The edges' error also passes into the formation energies of charged states, and of those with a shallow or localised carrier.", "The remaining notes are on the crystal's structure and ground state.", "The gap in r²SCAN+rVV10 is typically 20 to 30% too narrow, by our tests.", "With spin–orbit coupling a gap in r²SCAN+rVV10 is usually too narrow, so it needn't be nearer the real one than the gap without."], "caution": "Some of these results are doubtful; see the notes after them.", "structure": {"cell": {"a": 4.263, "c": 20.817}, "sites": [["Mg", "3a", 0, 0, 0], ["Zn", "3a", 0, 0, 0.4881], ["Te", "3a", 0, 0, 0.8654], ["Se", "3a", 0, 0, 0.37]], "relaxed_in": "r²SCAN+rVV10", "starting_structure": "a calculated one, made by putting other elements into a structure from the Materials Project or the Crystallography Open Database and relaxing it with the learned potential PET-OMat"}, "values": {"host_band_gap_eV": 2.54, "stable_charges": [0], "transition_levels": [], "formation_energy_with_fermi_level_at_valence_band_top_eV": {"0": 0.06}, "formation_energy_with_fermi_level_in_mid_gap_eV": 0.06, "growth_for_these_energies": {"favours_the_defect": "most", "chemical_potentials_from_elements_at_0_K_eV": {"Mg": -0.99, "Zn": 0.0}, "in_equilibrium_with": ["the phases into which the crystal would decompose, in its place", "solid ZnTe from the Materials Project", "solid MgTe from the Materials Project"]}, "opposite_growth": {"chemical_potentials_from_elements_at_0_K_eV": {"Mg": -1.29, "Zn": 0.0}, "in_equilibrium_with": ["the phases into which the crystal would decompose, in its place", "solid MgSe from the Materials Project", "solid ZnSe from the Materials Project"], "adds_to_formation_energy_eV": 0.3}}, "ground_state": {"method": "r²SCAN+rVV10", "program": "our DFT code", "energy_above_hull_meV_per_atom": 38, "magnetic_order": "none"}, "notes_on_the_results": {"notes": ["Aligned by the mean electrostatic potential, HSE06's valence-band top lies 0.27 eV below r²SCAN+rVV10's, and its conduction-band bottom 0.10 eV above r²SCAN+rVV10's, whose gap is 2.16 eV with the supercell's settings. These values leave out spin–orbit coupling, which narrows the ground state's gap by 0.25 eV. Unless it is said below, a deep level stays put while those edges move, so its depth changes by that edge's shift.", "The defect is neutral at every Fermi level, with no level in the gap.", "At a charge of 0, it has 1 Se at 2.54 Å and 3 Te at 2.75 Å, where Zn had 1 Se at 2.46 Å and 3 Te at 2.63 Å.", "These energies put the crystal 38 meV per atom above its competing phases of other formulas, so it is taken as level with them, which narrows the chemical potentials' range or fixes them."], "on_the_method": {"known_error": "This sort of defect wasn't checked systematically, but donors' levels deeper than 0.1 eV were 0.4 eV from measured ones on average, and anion vacancies' 0.6 eV; formation energies were 0.5 eV off for Schottky and Frenkel pairs, nearly all in halides, and a like calculation of neutral oxygen vacancies was 0.8 eV off."}}, "run_times": {"this_property": ["Our DFT code, r²SCAN single point, 2 runs (4 atoms): 8 s (108 k-points) and 24 s (392 k-points) on 4 vCPUs.", "Our DFT code, r²SCAN single point with band energies, 2 runs (4 atoms, 108 k-points): 4 s (bands at 3 k-points) and 12 s (bands at 68 k-points) on 4 vCPUs (Intel Xeon).", "Our DFT code, HSE06 single point (4 atoms, 108 k-points): 14 s on 16 vCPUs (AMD EPYC).", "Our DFT code, r²SCAN single point with band energies (4 atoms, 196 k-points, bands at 4 k-points): 7 s on 4 vCPUs (AMD EPYC).", "Our DFT code, r²SCAN DFPT Γ-point phonons, permittivity and Born charges with their ground state (4 atoms, 196 k-points, further k-points of its own for the field's response): 57 s on 4 vCPUs (AMD EPYC).", "pydefect, finite-size charge corrections, 12 runs: 2 to 3 s each on 4 vCPUs (AMD EPYC), summing to 33 s.", "Its runs, timed or not, include those on the perfect crystal, and any on an element, but not those behind its hull of competing phases."]}}